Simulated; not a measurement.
{"formula": "MgWO4", "space_group": "P2/c", "property": "the gap in a hybrid whose share of exact exchange follows the crystal's screening", "method": {"name": "a dielectric-dependent hybrid, starting from the crystal as relaxed in r²SCAN", "program": "dft", "run_in": "DD-r²SCANH with spin–orbit coupling", "in_general": "DD-r²SCANH is r²SCAN with a share 1/ε∞ of exact exchange at every range. Elements beyond Ni bring spin–orbit coupling, except beside some lanthanides. Zero-point motion, narrowing wide gaps by up to 1 eV, is omitted. Allowing for both, over 39 solids (Riemelmoser et al., 2026, Nat. Commun. 17, 8323) its mean error was 0.1 eV for gaps under 4.5 eV and 0.4 above. HSE06 rivals it only below 2 eV. The DFT code gives the permittivity and the levels, and our own scripts find the band edges among them.", "caveats": ["This hybrid has no fitted number, but its authors chose r²SCAN as its base by agreement with measured band gaps, and this crystal may have been among those compared."]}, "notes": ["The DFT code calculated the crystal as relaxed in r²SCAN, with no atom moved, in the dielectric-dependent hybrid DD-r²SCANH, which here is r²SCAN with 24.4% exact exchange at every range."], "structure": {"cell": {"a": 4.685, "b": 5.687, "c": 4.923, "beta": 90.5}, "sites": [["Mg", "2e", 0, 0.1712, 0.25], ["W", "2f", 0.5, 0.6827, 0.25], ["O", "4g", 0.243, 0.1229, 0.5995], ["O", "4g", 0.284, 0.3925, 0.0634]], "relaxed_in": "r²SCAN", "starting_structure": "a measured one from the Crystallography Open Database"}, "values": {"band_gap_by_DD-r²SCANH_in_eV": 5.86, "excess_of_the_least_direct_gap_over_the_band_gap_by_DD-r²SCANH_in_eV": 0.07, "electronic_permittivity_by_r²SCAN": 4.1}, "notes_on_the_results": {"notes": ["That share is the inverse of the electronic permittivity, which by perturbation theory in r²SCAN is 4.10, the mean of the principal values 3.73, 3.98 and 4.60.", "Band gap in DD-r²SCANH, with spin–orbit coupling: 5.86 eV, indirect, from a point near k = (0.31, 0, −0.3) to the zone-boundary point k = (0, 0.5, 0). The least direct gap is 5.93 eV, at the zone-boundary point k = (0, 0.5, 0). Without the coupling the band gap is 5.87 eV. Here k is in the reciprocal axes of the conventional cell."]}, "run_times": {"this_calculation": ["r²SCAN DFPT permittivity and Born charges with their ground state (12 atoms, 72 k-points, 288-point k-mesh for the field's response in a reduced basis): 76 s on 16 vCPUs (Intel Xeon).", "r²SCAN-based global hybrid single point with band energies (12 atoms, 48 k-points, bands at 7 k-points): 74 s on 16 vCPUs (Intel Xeon).", "r²SCAN+SOC single point with band energies (12 atoms, 48 k-points, with a search for the band edges over many further k-points): 86 s on 16 vCPUs (Intel Xeon).", "r²SCAN-based global hybrid+SOC single point with band energies (12 atoms, 48 k-points, bands at 2 k-points): 1.7 min on 16 vCPUs (AMD EPYC).", "Together these used 90 vCPU-minutes."]}}